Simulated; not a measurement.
{"formula": "CaSc2S4", "space_group": "Pnma", "property": "surface energy and band edges", "of": {"face": "(1 0 1)", "terminations": ["S, with ScS at 1.78 Å beneath it as cut", "S, with ScS at 0.58 Å, S at 0.79 Å and S at 1.37 Å beneath it as cut"]}, "method": {"name": "r²SCAN on a slab", "program": "dft"}, "notes": ["The cut isn't flat, but goes round some atoms.", "The cut breaks 12.1 Ca–S (2.91 to 3.22 Å) and 6.0 Sc–S (2.55 to 2.64 Å) bonds per nm², for the two new faces together.", "The slab's two sides differ, so its energy and stress are their means, and any pair of numbers is in the order of the terminations.", "The slab is bare and stoichiometric. A learned potential (PET-OMat) chose its cut and starting positions, from which r²SCAN relaxed it, with its middle held.", "The remaining notes are on the crystal's structure and ground state.", "The gap in r²SCAN is typically 20 to 30% too narrow, by our tests."], "caution": "Some of these results are doubtful; see the notes after them.", "values": {"mean_surface_energy_J_per_m2": null, "ionisation_energy_eV": null, "electron_affinity_eV": null}, "structure": {"cell": {"a": 11.541, "b": 3.735, "c": 13.491}, "sites": [["Ca", "4c", 0.2399, 0.25, 0.1668], ["Sc", "4c", 0.0574, 0.25, 0.3879], ["Sc", "4c", 0.0857, 0.25, 0.9033], ["S", "4c", 0.0916, 0.25, 0.5748], ["S", "4c", 0.298, 0.25, 0.831], ["S", "4c", 0.3747, 0.25, 0.533], ["S", "4c", 0.4668, 0.25, 0.285]], "relaxed_in": "r²SCAN", "starting_structure": "a measured one from the Crystallography Open Database", "slab": {"atoms": 84, "thickness_A": 26.3, "surface_cell": {"a": 3.73, "b": 17.75, "gamma": 90.0}}}, "ground_state": {"method": "r²SCAN", "program": "dft", "energy_above_hull_meV_per_atom": 0, "magnetic_order": "none"}, "notes_on_the_results": {"notes": ["More than 3.5 Å below the face, neighbouring atoms move 0.5 Å against each other as the slab relaxes, so it may no longer be a piece of this crystal. So its figures are unreliable, and none is given as a value."], "on_the_method": {"known_error": "None applies, since it gives no value."}}, "run_times": {"this_property": ["The learned potential PET-OMat, first guess at the structure, which DFT may not use (28 atoms): 9 s on 4 vCPUs (Intel Xeon).", "The learned potential PET-OMat, screening and relaxations of candidate slabs, 3 runs (at most 128 atoms): from 42 s (1 face) to 6.9 min (13 faces) on 16 vCPUs (Intel Xeon), summing to 9.2 min.", "r²SCAN relaxation in a fixed cell, 3 runs (cell with vacuum): from 48 s (28 atoms, 10 k-points, 5 steps) to 93 s (56 atoms, 5 k-points, 4 steps) on 4 vCPUs, summing to 3.6 min.", "r²SCAN relaxation in a fixed cell, 3 runs (cell with vacuum): from 62 s (56 atoms, 10 k-points, 7 steps) to 72 s (84 atoms, 5 k-points, 6 steps) on 16 vCPUs (AMD EPYC), summing to 3.4 min.", "r²SCAN single point, 8 runs: from 20 s (28 atoms, 36 k-points) to 91 s (56 atoms, 12 k-points, cell with vacuum) on 4 vCPUs, summing to 5.9 min.", "r²SCAN single point, 4 runs (12 k-points, cell with vacuum): from 43 s (56 atoms) to 94 s (84 atoms) on 16 vCPUs (AMD EPYC), summing to 4.4 min.", "r²SCAN single point with band energies, 3 runs (12 k-points, bands at 21 k-points, cell with vacuum): from 94 s (56 atoms) to 3.0 min (84 atoms) on 16 vCPUs (AMD EPYC), summing to 6.2 min.", "r²SCAN single point with band energies, 2 runs (28 atoms, bands at 1 k-point): 21 s (24 k-points) and 24 s (12 k-points) on 4 vCPUs (AMD EPYC).", "HSE06 single point with band energies (28 atoms, 24 k-points, bands at 2 k-points): 28 s on 32 vCPUs (AMD EPYC).", "HSE06 single point, 2 runs (28 atoms, cell with vacuum): 3.6 min (4 k-points) and 5.6 min (8 k-points) on 16 vCPUs (AMD EPYC).", "Together these used 9.6 vCPU-hours.", "These runs were for 3 cuts of its faces together."]}}